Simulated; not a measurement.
{"film": "amorphous In–Ga oxide (In:Ga = 1:2)", "defect": "two H in an oxygen vacancy", "method": "Plane-wave PAW DFT in VASP 6.6.1, with the potentials In_d, Ga_d_GW, Zn, O and H, at 450 eV, in a periodic amorphous cell of about 72 metal atoms, made self-consistent at the one k-point (¼, ¼, ¼). Each run begins with a rough one in PBEsol, which in a charged cell gives a BRMIX warning, as it starts from neutral atoms. Every run is a single point at a structure that r²SCAN relaxed in our DFT code, in a cell that a learned potential had quenched. A defect's structure is a minimum from a search about one site. It needn't be the lowest there, nor its charge the stable one. The cell has one defect for about 100 O, and a uniform background cancels any charge. Its O are matched to the perfect film's by the least movement, which also names any vacant site, and a distance from the defect is from the nearest of that site and its H. r²SCAN and LAK are meta-GGAs, and HSE06 is a screened hybrid. A shift is a core electron's binding energy, as XPS sees it, less its element's mean in the perfect cell. An initial-state shift has no hole, and is that of the depth of r²SCAN's 1s level, for the metals too. A shift with the hole comes from the cost in total energy of taking an electron from one atom's O 1s, In 3d, Ga 2p or Zn 2p shell and out of the cell, while the valence electrons relax, without spin, and the atoms and the other core electrons are held. That cost less the 1s level's depth is set against its mean over eight O, or two atoms of that metal, drawn at random from the perfect cell, and the difference is added to the initial-state shift. A defect's cell is aligned with the perfect one on the levels of the half of the atoms that lie furthest from the defect. The atoms described are any hydroxyl's O, the nearest metal to any H on metal and, where electrons are trapped, the nearby metal or pair of metals whose spheres gain most s electrons in r²SCAN. Beside an H, those must also match the metals that hold the electrons in our DFT code. If that leaves no O or no metal, the most changed one is added, which is that within 4 Å whose 1s level the defect moves most, up or down. In, Ga and Zn count as bonded to O within 2.65, 2.35 and 2.5 Å, and to H within 2.45, 2.2 and 2.25, and H to O within 1.3.", "film's_making": "The film is modelled by 8 cubic, periodic and stoichiometric cells of 180 atoms, with no surface and no hydrogen of their own. A learned potential cooled each from a melt, at 10 K/ps from 1,900 to 700 K, at no pressure. r²SCAN relaxed the cells to zero pressure, though a cube keeps a shear stress of about 1 GPa, and aged them: it put a vacancy (neutral, and +2) or a proton at each O, or a hydride beside each metal atom, relaxed, undid that and relaxed again, and kept any form that was over 0.04 eV lower with no O–O or metal–metal bond. A wider search can still find lower ones. A sputtered or ALD film isn't made so, and its structure may differ.", "known_errors": "An initial-state shift can have the wrong sign beside a defect: in our first 450 or so defects, r²SCAN's hole added 0.4 to 1.0 eV at a hydroxyl, and took 0.3 to 1.0 eV from a metal with trapped electrons, 0.2 ± 0.1 from a hydride's metal and 0.1 ± 0.2 from an O beside a vacancy. Beside a charged defect that was alone, with no free carriers, the shifts would be roughly 0.2 eV higher for each positive charge and lower for each negative one, which can be 100% of them, and that isn't added. The few drawn atoms leave the zero of the shifts with a hole unsure by about 0.04 eV, or 8% of a shift of 0.5 eV. In five defects' cells, a cutoff of 600 eV or four k-points moved r²SCAN's shifts by at most 0.01 eV, or 2% of their mean size. Between gases, such shifts were within about 5% of those of PySCF with all electrons, though each metal had only two or three gases. No larger cell was tried, and no second code has repeated a film.", "lab_check": "Against hydroxyls' measured O 1s shifts in eight crystalline hydroxides and oxyhydroxides, r²SCAN's were 14% (0.16 eV) off on average, mostly too small, which passes our bar of 25%. LAK's and HSE06's were 12% off. In amorphous InGaZnO₄, ZnGa₂O₄ and ZnAl₂O₄, seven separations of O 1s from a metal's line, less the same in that metal's own oxide, were 92% (0.23 eV) off in r²SCAN, which misses that bar, though the sources themselves scatter by 0.1 to 0.3 eV. The shifts of metal–metal bonds in GaSe and InSe had the right sign and were 33% too small, but are too few for a test. No shift at a vacancy or a hydride was checked.", "series": "XPS shifts: pairs of H in oxygen vacancies in amorphous In–Ga oxide (In:Ga = 1:2)", "cell": {"name": "cell 8, site 95", "atoms_with_no_defect": "In24 Ga48 O108", "side_Å": 13.18, "film's_density_g/cm³": 5.82}, "charge": "0", "hydrogen_is": "two H on metals", "metals_about_the_vacant_site_in_the_perfect_film": "In2Ga", "atoms_within_4_Å_of_the_defect_or_described_below,_by_their_numbers_in_this_cell,_xyz_in_Å": "the vacant site: 0.40 -0.17 0.24; H 179: 0.00 0.00 0.00; H 180: 1.32 0.22 2.18; Ga 41: -0.02 0.73 -1.35; Ga 37: 2.13 1.42 1.56; Ga 46: 0.54 -1.60 3.35; O 125: -0.92 -0.53 3.13; O 132: 3.60 -0.17 1.13; O 103: 0.95 2.86 2.17; O 124: -0.24 -1.23 -2.42; O 102: 1.37 -2.51 1.91; In 17: 2.68 -1.89 0.43; O 134: -0.17 2.75 -0.76; O 82: -1.47 -2.46 0.46; O 86: 2.41 1.87 -0.21; O 152: -2.95 0.29 0.10; O 145: 3.60 2.11 2.60; O 87: 2.67 -1.11 -1.48; O 143: 1.56 -1.27 4.80; Ga 62: -1.28 -2.39 -1.36; In 16: -2.41 -0.94 1.68; O 95: 1.33 1.18 -2.55; O 176: -1.49 1.31 -2.44; O 144: -1.90 1.66 1.97; O 83: 1.74 1.92 4.96; Ga 36: 4.68 -0.10 2.58; Ga 70: 0.71 3.05 4.00; Ga 39: 1.51 -2.01 -2.56; Ga 63: 3.45 1.94 4.51; Ga 28: -1.84 1.03 3.74; In 23: -0.87 3.32 1.25; O 106: 1.12 -3.42 -1.41; Ga 65: 1.60 3.07 -1.46; In 0: 3.49 0.87 -1.75; O 150: 4.48 0.40 4.40; Ga 32: -1.89 3.01 -1.66; O 166: -2.89 -1.66 -2.06; O 122: 4.52 -1.93 3.17", "atoms": [{"line": "O 1s of atom 132", "is": "the most changed O within 4 Å", "neighbours_(and_how_many_O_each_metal_has)": "Ga at 1.80 Å (4 O), In at 2.07 Å (4 O), Ga at 2.21 Å (4 O)", "from_the_defect_Å": 2.54, "in_the_perfect_film": "Ga at 1.85 Å (4 O), Ga at 1.88 Å (4 O), In at 2.10 Å (5 O)", "moved_from_there_Å": 0.91, "initial-state_shift_in_r²SCAN_eV": -0.8, "of_which_the_change_from_the_perfect_film_eV": -0.99, "shift_with_the_hole_eV": {"r²SCAN": -0.96, "LAK": -0.99, "HSE06": -0.99}}, {"line": "Ga 2p of atom 41", "is": "the nearest metal to an H on metal", "neighbours": "O at 1.86, 1.92, 2.11 and 2.25 Å; H at 1.53 Å; nearest metal Ga at 2.85 Å", "from_the_defect_Å": 1.53, "in_the_perfect_film": "O at 1.82, 1.85, 1.91, 2.12 and 2.16 Å; nearest metal Ga at 2.88 Å", "moved_from_there_Å": 0.21, "initial-state_shift_in_r²SCAN_eV": 0.14, "of_which_the_change_from_the_perfect_film_eV": -0.17, "shift_with_the_hole_eV": {"r²SCAN": -0.01, "LAK": 0.06, "HSE06": -0.06}}, {"line": "Ga 2p of atom 37", "is": "the nearest metal to an H on metal", "neighbours": "O at 1.84, 1.92, 1.96 and 2.21 Å; H at 1.58 Å; nearest metal Ga at 3.14 Å", "from_the_defect_Å": 1.58, "in_the_perfect_film": "O at 1.80, 1.83, 1.88 and 1.88 Å; nearest metal Ga at 3.15 Å", "moved_from_there_Å": 0.48, "initial-state_shift_in_r²SCAN_eV": -0.56, "of_which_the_change_from_the_perfect_film_eV": -0.42, "shift_with_the_hole_eV": {"r²SCAN": -0.75, "LAK": -0.74, "HSE06": -0.8}}], "other_atoms_within_4_Å": {"columns": "the atom (and its neighbours), its distance from the defect in Å, its initial-state shift in r²SCAN, and the change in that from the perfect film, in eV", "rows": ["Ga 46 (4 O) 2.30 -0.36 0.09", "O 125 (InGa2) 2.54 -0.33 -0.17", "O 103 (InGa2) 2.66 -0.78 -0.66", "O 124 (InGa3) 2.72 0.49 -0.22", "O 102 (In2Ga) 2.75 0.06 0.10", "In 17 (4 O, was 5 O) 2.86 -0.16 0.00", "O 134 (InGa3) 2.86 -0.09 -0.09", "O 82 (InGa2) 2.90 0.23 -0.10", "O 86 (InGa2) 2.90 -0.71 -0.31", "O 152 (InGa2) 2.97 -0.20 0.03", "O 145 (InGa2) 2.98 0.07 -0.04", "O 87 (In2Ga) 2.99 -0.15 -0.03", "O 143 (In2Ga) 3.03 -0.55 -0.04", "Ga 62 (4 O) 3.04 0.28 -0.07", "In 16 (5 O) 3.08 0.01 0.19", "O 95 (In2Ga2) 3.11 -0.29 -0.26", "O 176 (InGa2) 3.14 0.37 -0.20", "O 144 (InGa2, was In2Ga2) 3.20 -0.98 -0.42", "O 83 (Ga2) 3.29 -1.10 -0.13", "Ga 36 (4 O) 3.40 0.14 -0.27", "Ga 70 (4 O) 3.42 -0.82 -0.23", "Ga 39 (4 O) 3.52 0.04 -0.21", "Ga 63 (4 O) 3.59 -0.21 -0.01", "Ga 28 (5 O) 3.61 -0.23 0.22", "In 23 (6 O) 3.66 -0.74 -0.25", "O 106 (Ga2, was InGa2) 3.71 -0.20 -0.52", "Ga 65 (6 O) 3.76 -0.31 -0.18", "In 0 (6 O) 3.82 -0.41 -0.05", "O 150 (InGa3) 3.86 0.30 0.05", "Ga 32 (5 O) 3.92 0.05 -0.08", "O 166 (InGa2) 3.92 0.17 -0.17", "O 122 (InGa2) 3.98 0.10 -0.03"]}, "initial-state_shifts_in_r²SCAN_of_the_cell's_107_O": {"mean_change_from_the_perfect_film_of_the_20_within_4_Å_eV": -0.21, "greatest_eV": {"here": 0.98, "at_the_same_sites_in_the_perfect_film": 0.97}, "number_over_+0.8_eV": {"here": 1, "at_the_same_sites_in_the_perfect_film": 3}}, "mean_seconds_for_one_hole_on_16_vCPUs,_with_the_last_two_starting_from_r²SCAN's_orbitals": {"the start in PBEsol": 460, "r²SCAN": 718, "LAK": 739, "HSE06": 3269}, "run_times": ["r²SCAN ground state, with core levels and field gradients, in VASP, 2 runs (180 to 181 atoms): 640 to 852 s each on 16 vCPUs (AMD EPYC, Intel Xeon).", "single points with a core hole in r²SCAN, then LAK, then HSE06, in VASP, 3 runs (181 atoms): 4,772 to 5,951 s each on 16 vCPUs (AMD EPYC, Intel Xeon).", "LAK ground state, with core levels and field gradients, in VASP (181 atoms): 912 s on 16 vCPUs (AMD EPYC).", "HSE06 ground state, with core levels and field gradients, in VASP (181 atoms): 3,579 s on 16 vCPUs (AMD EPYC)."]}